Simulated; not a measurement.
{"formula": "Y5Zn4Al", "space_group": "P4/mmm", "property": "surface energy and work function", "of": {"face": "(0 0 1)", "terminations": ["Zn, with Y at 1.79 Å, Zn at 3.58 Å, Y at 5.36 Å, Zn at 7.13 Å, Y at 8.91 Å and Al at 10.77 Å beneath it as cut", "Y, with Zn at 1.77 Å, Y at 3.55 Å and Al at 5.41 Å beneath it as cut"]}, "method": {"name": "r²SCAN on a slab", "program": "dft", "known_error": "In our r²SCAN tests, work functions were 0.2 eV too low on average and up to 0.7 (37 faces of 16 crystals), and five elements' mean surface energies within 21% of measurement; compounds' are untested."}, "notes": ["The surface stress is rough: in our test on one face of a metal, it went from 0.8 to 1.9 N/m with the mesh and the thickness.", "The cut breaks 31.5 Y–Zn (3.08 Å) and 7.9 Y–Y (3.56 Å) bonds per nm², for the two new faces together.", "The slab's two sides differ, so its energy and stress are their means, and any pair of numbers is in the order of the terminations.", "The slab is bare and stoichiometric. A learned potential (PET-OMat) chose its cut and starting positions, from which r²SCAN relaxed it, with its middle held. A reconstruction may have been missed, and no other thickness was tried."], "structure": {"cell": {"a": 3.565, "c": 17.959}, "sites": [["Y", "1a", 0, 0, 0], ["Y", "2g", 0, 0, 0.1985], ["Y", "2g", 0, 0, 0.3963], ["Zn", "2h", 0.5, 0.5, 0.0998], ["Zn", "2h", 0.5, 0.5, 0.2973], ["Al", "1d", 0.5, 0.5, 0.5]], "relaxed_in": "r²SCAN", "starting_structure": "a calculated one from the Alexandria database", "slab": {"atoms": 10, "thickness_A": 18.0, "surface_cell": {"a": 3.56, "b": 3.56, "gamma": 90.0}}}, "values": {"mean_surface_energy_J_per_m2": 1.39, "work_function_eV": [4.22, 3.09], "mean_tensile_surface_stress_averaged_over_directions_N_per_m": 1.1, "outer_atoms_move_out_from_slab_middle_A": [{"Zn": -0.07}, {"Y": -0.1}]}, "ground_state": {"method": "r²SCAN", "program": "dft", "energy_above_hull_meV_per_atom": 2, "magnetic_order": "none"}, "notes_on_the_results": {"notes": ["Another cut of this face gives 1.37 J/m², as the mean of its two sides."]}, "run_times": {"this_property": ["The learned potential PET-OMat, first guess at the structure, which DFT may not use (10 atoms): 7 s on 4 vCPUs (Intel Xeon).", "The learned potential PET-OMat, screening and relaxations of candidate slabs, 3 runs (at most 112 atoms): from 23 s (1 face) to 5.4 min (15 faces) on 16 vCPUs (AMD EPYC), summing to 6.2 min.", "r²SCAN relaxation in a fixed cell, 4 runs (cell with vacuum): from 8 s (10 atoms, 121 k-points, 3 steps) to 89 s (30 atoms, 33 k-points, 5 steps) on 16 vCPUs (Intel Xeon), summing to 3.0 min.", "r²SCAN single point, 5 runs: from 12 s (10 atoms, 1,024 k-points) to 61 s (50 atoms, 44 k-points, cell with vacuum) on 16 vCPUs, summing to 3.0 min.", "r²SCAN single point, 2 runs (10 atoms, 256 k-points, cell with vacuum): 44 to 52 s each on 4 vCPUs (Intel Xeon).", "Together these used 3.4 vCPU-hours.", "These runs were for 4 cuts of its faces together."]}}